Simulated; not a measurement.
{"formula": "RbBaVSe4", "space_group": "P2_1/m", "property": "electric field gradients and quadrupole couplings", "method": {"name": "r²SCAN+rVV10", "program": "dft", "known_error": "In our tests on 74 crystals, 83 quadrupole couplings of various elements lay typically 10% from the measured ones, and within 25% four times in five, though small ones can be far off."}, "notes": ["The gradients are for atoms at rest. Vzz is the tensor's principal value of largest size. A coupling is the size of eQVzz/h, for the isotope's tabulated quadrupole moment Q (Stone, IAEA, INDC(NDS)-0833, 2021). A site's number counts its element's sites in the structure's order.", "The remaining notes are on the crystal's structure and ground state.", "The gap in r²SCAN+rVV10 is typically 20 to 30% too narrow, by our tests."], "caution": "Some of these results are doubtful; see the notes after them.", "structure": {"cell": {"a": 6.827, "b": 7.008, "c": 9.674, "beta": 109.51}, "sites": [["Rb", "2e", 0.172, 0.25, 0.4086], ["Ba", "2e", 0.2828, 0.25, 0.9693], ["V", "2e", 0.6741, 0.25, 0.786], ["Se", "2e", 0.8409, 0.25, 0.0361], ["Se", "2e", 0.8981, 0.25, 0.6593], ["Se", "4f", 0.4626, 0.5067, 0.7281]], "relaxed_in": "r²SCAN+rVV10", "starting_structure": "a calculated one from the Alexandria database"}, "values": {"sites": {"Rb": {"Vzz_1e21_V_per_m2": -1.35, "asymmetry": 0.8, "isotope": "87Rb", "quadrupole_coupling_size_MHz": 4.34, "highest_NQR_line_MHz": 2.39}, "Ba": {"Vzz_1e21_V_per_m2": 5.9, "asymmetry": 0.99, "isotope": "137Ba", "quadrupole_coupling_size_MHz": 33.6, "highest_NQR_line_MHz": 19.4}, "V": {"Vzz_1e21_V_per_m2": -1.62, "asymmetry": 0.28, "Vzz_axis": "at 23° to its shortest bond (to Se)", "isotope": "51V", "quadrupole_coupling_size_MHz": 2.04, "highest_NQR_line_MHz": 0.434}, "Se1": {"Vzz_1e21_V_per_m2": 3.31, "asymmetry": 0.1}, "Se2": {"Vzz_1e21_V_per_m2": 3.78, "asymmetry": 0.73}, "Se3": {"Vzz_1e21_V_per_m2": 2.25, "asymmetry": 0.28}}}, "ground_state": {"method": "r²SCAN+rVV10", "program": "dft", "energy_above_hull_meV_per_atom": 0, "magnetic_order": "none"}, "notes_on_the_results": {"notes": ["By Löwdin's projections, V's d orbitals hold 3.76 electrons, and dxy + dx²−y² − (dxz + dyz)/2 − dz² is −0.07, with z along the axis of Vzz. These counts move charge from anions to cations, so they compare only between sites with like neighbours, and to about 0.03 electron. A positive imbalance makes Vzz more positive, but uneven p orbitals, which aren't counted, often outweigh it.", "Where the asymmetry is near 1, Vzz's sign and axis say little."]}, "run_times": {"this_property": ["r²SCAN+rVV10 single point with electric field gradients (14 atoms, 90 k-points): 18 s on 16 vCPUs (Intel Xeon).", "r²SCAN+rVV10 single point (14 atoms, 90 k-points): 33 s on 16 vCPUs (Intel Xeon).", "Together these used 14 vCPU-minutes."]}}